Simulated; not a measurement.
{"material": "amorphous Fe₅₆B₁₆Ta₁₆Si₁₂", "nominal_atomic_percent": {"B": 16.0, "Fe": 56.0, "Si": 12.0, "Ta": 16.0}, "how_its_cells_were_made": "The learned potential PET-OMat-S 1.0 cooled 4 melts of about 100 atoms (starting temperature 3700 to 3900 K) at 100 to 110 K/ps, with its pressure corrected to DFT's, to 45% of their starting temperature, and then to 300 K in a few ps. VASP, in r²SCAN at one k-point, with collinear spin from a ferromagnetic start, then relaxed each glass's atoms and volume at 0 K. So fast a quench leaves more disorder than a real glass has, and the composition may really crystallise or unmix.", "cell": "Number 2 of 3. One cell's values scatter about the glass's.", "atoms_in_the_cell": {"B": 16, "Fe": 56, "Si": 12, "Ta": 16}, "structure": {"method": "A learned potential's quench, relaxed in r²SCAN by VASP.", "cubic_cell_side_angstrom": 10.529, "positions_angstrom": {"B": [[5.82, 6.26, 8.37], [9.7, 1.12, 2.8], [0.53, 4.52, 0.7], [7.05, 10.38, 10.19], [8.83, 8.8, 3.57], [8.68, 5.03, 5.78], [1.65, 5.76, 7.9], [1.39, 3.68, 3.43], [3.56, 5.67, 1.07], [9.45, 2.49, 3.83], [7.68, 6.7, 1.22], [5.94, 8.09, 4.64], [2.43, 5.15, 6.42], [8.56, 6.53, 6.64], [5.67, 6.72, 3.53], [6.24, 3.28, 3.15]], "Fe": [[10.18, 7.18, 7.88], [6.09, 7.68, 6.74], [9.36, 7.28, 2.26], [7.2, 8.34, 0.17], [0.2, 5.41, 9.31], [4.46, 5.98, 9.93], [2.69, 9.98, 10.39], [1.54, 7.53, 3.03], [5.6, 4.77, 4.34], [8.85, 9.44, 9.27], [7.56, 9.23, 5.02], [3.91, 5.9, 3.02], [5.03, 8.05, 9.35], [2.86, 2.95, 7.68], [9.67, 2.96, 5.84], [3.84, 5.88, 7.72], [7.16, 1.31, 8.56], [7.68, 1.4, 3.94], [1.96, 5.07, 2.11], [1.63, 3.45, 5.49], [7.03, 8.04, 2.72], [3.62, 8.44, 7.51], [5.46, 6.85, 1.34], [10.1, 3.1, 10.12], [5.03, 1.64, 7.39], [4.23, 8.43, 3.3], [8.01, 2.78, 1.97], [7.18, 3.05, 6.64], [1.78, 7.27, 6.5], [4.91, 10.49, 9.27], [1.5, 1.84, 9.53], [6.52, 5.36, 6.56], [3.05, 7.71, 1.04], [7.75, 3.77, 4.48], [0.71, 6.54, 0.82], [0.42, 8.87, 0.76], [2.04, 2.93, 1.21], [6.92, 5.71, 10.13], [9.01, 4.99, 0.85], [3.55, 1.23, 1.33], [6.13, 1.61, 0.18], [7.54, 6.56, 4.64], [4.27, 3.95, 6.08], [0.51, 0.77, 1.09], [0.09, 9.57, 3.0], [5.75, 1.51, 2.42], [3.94, 0.43, 3.6], [5.61, 2.07, 4.95], [7.06, 5.25, 2.5], [9.46, 1.28, 7.73], [10.44, 3.02, 2.02], [0.17, 5.29, 6.46], [7.67, 7.24, 8.43], [1.01, 1.35, 6.48], [8.94, 1.08, 10.3], [0.46, 9.42, 7.13]], "Si": [[0.49, 3.35, 7.87], [1.78, 5.62, 4.5], [0.51, 10.25, 9.3], [9.24, 7.11, 10.2], [6.07, 10.09, 3.56], [7.28, 0.7, 6.25], [7.62, 3.32, 10.2], [2.38, 9.78, 2.25], [3.27, 1.56, 5.63], [3.91, 2.1, 9.68], [8.73, 8.79, 6.91], [6.69, 9.45, 8.23]], "Ta": [[4.05, 6.9, 5.35], [4.92, 9.91, 5.91], [2.76, 0.16, 7.85], [9.69, 0.13, 5.09], [5.54, 3.9, 8.63], [1.96, 7.69, 9.22], [2.11, 9.45, 5.05], [10.14, 7.55, 5.01], [2.5, 4.48, 9.79], [1.34, 1.42, 3.68], [8.64, 4.65, 8.2], [8.12, 10.26, 1.84], [9.88, 4.92, 3.63], [5.06, 3.87, 1.09], [5.13, 9.66, 1.14], [3.68, 3.17, 3.47]]}}, "density": {"method": "The volume that VASP's r²SCAN gave after the learned potential's quench.", "known_error": "Against 31 measured amorphous metals it was 3% high on average, and its root-mean-square error in a change was 9%.", "g_per_cm3": 9.29}}